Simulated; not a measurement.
{"formula": "Sr2YbRuO6", "space_group": "P2_1/c", "property": "a calculation that gave no result", "of": {"calculation": "the dielectric response"}, "method": {"name": "the dielectric response, for the crystal as relaxed in r²SCAN", "program": "dft"}, "notes": ["Perturbation theory here doesn't take r²SCAN with spin. So this calculation moves atoms for the vibrations and the Born charges, and takes the electronic permittivity from HSE06, or failing that from PBEsol. It also repeats the whole in PBEsol, for comparison.", "The remaining notes are on the crystal's structure and ground state.", "r²SCAN binds trivalent Yb too weakly, by about 0.6 eV for each Yb atom beyond its usual error, and divalent YbCl₂ by 0.4, in our tests against measurement. It also puts Yb's filled 4f levels too high, which narrows the gap of a compound of divalent Yb or closes it.", "Beside the open 4f shell of trivalent Ce, Eu or Yb, the gap in r²SCAN usually opens at the 4f levels, and was 4 to 8 times too narrow in our tests on five oxides.", "With spin–orbit coupling a gap in r²SCAN is usually too narrow, so it needn't be nearer the real one than the gap without.", "The magnetic orders were compared without spin–orbit coupling, which is strong on Ru, and can change which is lowest.", "r²SCAN can choose the wrong magnetic order, or give one to a crystal that really has none."], "caution": "The crystal's structure or ground state is in some doubt; see the notes after the results.", "structure": {"cell": {"a": 5.742, "b": 5.745, "c": 9.918, "beta": 125.07}, "sites": [["Sr", "4e", 0.2569, 0.029, 0.7509], ["Yb", "2a", 0, 0, 0], ["Ru", "2d", 0.5, 0, 0.5], ["O", "4e", 0.1976, 0.0143, 0.2645], ["O", "4e", 0.2673, 0.7052, 0.0342], ["O", "4e", 0.3343, 0.2307, 0.0365]], "relaxed_in": "r²SCAN", "starting_structure": "a calculated one from the Materials Project"}, "ground_state": {"method": "r²SCAN", "program": "dft", "energy_above_hull_meV_per_atom": 0, "magnetic_order": "antiferromagnetic"}, "notes_on_the_results": {"notes": ["The electrons did not reach self-consistency.", "The remaining notes are on the crystal's structure and ground state.", "The ground state's band edges weren't searched for again with spin–orbit coupling, so its gap with that may be too wide."]}, "run_times": {"this_calculation": ["r²SCAN finite-difference Γ-point phonons with their ground state, with its SCF unconverged (40 atoms, 75 k-points, spin-polarised): 18 min on 16 vCPUs (Intel Xeon).", "r²SCAN single point with Berry-phase polarisation (40 atoms, 100 k-points, spin-polarised): 23 min on 16 vCPUs (Intel Xeon).", "r²SCAN single point with Berry-phase polarisation, with its SCF unconverged, 20 runs (40 atoms, 100 k-points, spin-polarised): 22 to 56 min each on 16 vCPUs (Intel Xeon), summing to 12 h.", "Together these used 200 vCPU-hours."]}}